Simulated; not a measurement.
{"formula": "K2SrOsO6", "space_group": "I4/m", "property": "electric field gradients and quadrupole couplings", "method": {"name": "r²SCAN", "program": "dft", "known_error": "These runs use's own PAW data, which differ from the ground state's."}, "notes": ["The gradients are for atoms at rest. Vzz is the tensor's principal value of largest size. A coupling is the size of eQVzz/h, for the isotope's tabulated quadrupole moment Q (Stone, IAEA, INDC(NDS)-0833, 2021). A site's number counts its element's sites in the structure's order.", "Spin–orbit coupling is left out, which can move the gradients at and beside Os. In our tests it moved some heavy elements' by next to nothing, and Bi's in Bi₂Se₃ by over half.", "We haven't compared a gradient at Os with measurement, so the known error doesn't cover it.", "The remaining notes are on the crystal's structure and ground state.", "The gap in r²SCAN is typically 20 to 30% too narrow, by our tests."], "values": {"sites": {"K": {"Vzz_1e21_V_per_m2": -0.76, "asymmetry": 0.0, "isotope": "39K", "quadrupole_coupling_size_MHz": 1.1, "highest_NQR_line_MHz": 0.551}, "Sr": {"Vzz_1e21_V_per_m2": 0.117, "asymmetry": 0.0, "isotope": "87Sr", "quadrupole_coupling_size_MHz": 0.863, "highest_NQR_line_MHz": 0.144}, "Os": {"Vzz_1e21_V_per_m2": 1.19, "asymmetry": 0.0, "Vzz_axis": "along c (towards a neighbouring O)", "isotope": "189Os", "quadrupole_coupling_size_MHz": 24.8, "highest_NQR_line_MHz": 12.4}, "O1": {"Vzz_1e21_V_per_m2": 2.15, "asymmetry": 0.0, "isotope": "17O", "quadrupole_coupling_size_MHz": 1.33, "highest_NQR_line_MHz": 0.4}, "O2": {"Vzz_1e21_V_per_m2": 2.11, "asymmetry": 0.14, "isotope": "17O", "quadrupole_coupling_size_MHz": 1.31, "highest_NQR_line_MHz": 0.391}}}, "structure": {"cell": {"a": 6.012, "c": 8.588}, "sites": [["K", "4d", 0, 0.5, 0.25], ["Sr", "2a", 0, 0, 0], ["Os", "2b", 0, 0, 0.5], ["O", "4e", 0, 0, 0.2848], ["O", "8h", 0.2527, 0.3183, 0]], "relaxed_in": "r²SCAN", "starting_structure": "a guess, made by putting other elements into another crystal's structure, and relaxing or resizing it with learned potentials"}, "ground_state": {"method": "r²SCAN", "program": "dft", "energy_above_hull_meV_per_atom": 0, "magnetic_order": "none"}, "notes_on_the_results": {"notes": ["By Löwdin's projections in the DFT code, Os's d orbitals hold 5.35 electrons, and dxy + dx²−y² − (dxz + dyz)/2 − dz² is 0.00, with z along the axis of Vzz. These counts move charge from anions to cations, so they compare only between sites with like neighbours, and to about 0.03 electron. A positive imbalance makes Vzz more positive, but uneven p orbitals, which aren't counted, often outweigh it."]}, "run_times": {"this_property": ["r²SCAN single point with electric field gradients (10 atoms, 6×6×6 k-mesh): 25 s on 4 vCPUs (Intel Xeon).", "r²SCAN single point (10 atoms, 6×6×6 k-mesh): 11 s on 4 vCPUs (Intel Xeon).", "Together these used 2.4 vCPU-minutes."]}}